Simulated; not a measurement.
{"material": "amorphous Hf₄₉Si₃₉Zr₁₂ oxide", "family": "amorphous high-κ oxides", "design": {"base": "Hf", "second": "Zr", "second_percent": 12, "third": "Si", "third_percent": 39, "fourth": null, "fourth_percent": 0, "nitrogen": 0}, "nominal_atomic_percent": {"Hf": 16.33, "O": 66.67, "Si": 13.0, "Zr": 4.0}, "method": "One cell of this glass, which learned potentials quenched from the melt and DFT then relaxed. One cell's values scatter about the glass's. Springs kept the hot anions from pairing. So fast a quench leaves more disorder than a real glass has, and the composition may really crystallise or unmix. VASP then calculated the cells in r²SCAN+rVV10 at one k-point, without spin. A cell counts as relaxed if no force is over 0.15 eV/Å. A learned potential proposes how the ions follow a strain or a field, and directions in which it slides are pinned. That can leave one cell's modulus a fifth too high. The moduli are Voigt's averages, an upper bound. Neighbours are counted within 1.32 times the cation's usual distance to its three nearest anions, and their means are over the cations. The mean bond length averages each kind of bond's median. The formation energy is from the elements' crystals and molecules, whose runs had their own cutoff and k-meshes, with no correction. The electrons' responses are plain r²SCAN's. The spectrum is of independent electrons on a finer mesh, with the empty bands raised by HSE06's shift. Tauc's line is fitted where α is 30,000 to 200,000 per cm, and no gap is given where it ends well below the cells' lowest transitions. The index is at 633 nm, from ε∞ in a finite field, with that spectrum's dispersion.", "check_against_measurements": {"summary": "Against measurements on dense films and bulk glasses of oxides and oxynitrides, this method's mean error, and its root-mean-square error in a change, were: density 1% low and 5% (45 cases); Young's modulus 18% low and 21% (29 cases); index 1% high and 3% (34 cases); dielectric constant κ 3% low and 37% (76 cases); Tauc gap 13% low and 23% (31 cases, and 1 with no value). Over amorphous materials of all sorts, they were 1% high and 2% for 50 bond lengths, and 1% high and 13% for 53 coordination numbers. No formation energy or thermal conductivity was compared.", "properties": {"density": {"bar": "met", "least_change_taken_as_resolved": "12%"}, "Young's modulus": {"bar": "missed, with an error in a change of 21% (23% among films), against a bar of 11% and 64% for predicting no change", "least_change_taken_as_resolved": "26%"}, "refractive index": {"bar": "missed, with an error in a change of 4.1% among films, against a bar of 3.5% and 19% for predicting no change", "least_change_taken_as_resolved": "7%"}, "dielectric constant κ": {"bar": "missed, with an error in a change of 37% (45% among films), against a bar of 15% and 90% for predicting no change", "least_change_taken_as_resolved": "57%"}, "Tauc gap": {"bar": "missed, with an error in a change of 23%, against a bar of 9% and 39% for predicting no change", "least_change_taken_as_resolved": "26%"}, "mean bond length": {"bar": "missed, with an error in a change of 2.7% among films, against a bar of 2% and 22% for predicting no change", "least_change_taken_as_resolved": "4%"}, "mean coordination number": {"bar": "missed, with an error in a change of 13% (15% among films), against a bar of 10% and 69% for predicting no change", "least_change_taken_as_resolved": "17%"}}}, "atoms_in_the_cell": {"Hf": 16, "O": 66, "Si": 13, "Zr": 4}, "density_g_per_cm3": 5.757, "youngs_modulus_gpa": 93.601, "mean_coordination": 5.242, "mean_bond_length_angstrom": 1.952, "formation_energy_ev_per_atom": -3.365, "static_dielectric_constant": 10.679, "refractive_index": 1.824, "tauc_gap_ev": 5.701, "bulk_modulus_gpa": 87.382, "shear_modulus_gpa": 35.415, "electronic_dielectric_constant": 3.25, "hse06_gap_between_levels_at_gamma_ev": 5.887, "failures": [], "structure_from_the_learned_potential": {"cubic_cell_side_angstrom": 11.03, "positions_angstrom": {"Hf": [[10.938, 0.837, 6.1], [3.789, 9.827, 1.701], [5.474, 0.815, 8.13], [3.672, 2.235, 1.812], [10.616, 8.247, 7.135], [3.392, 7.005, 0.435], [2.955, 10.165, 6.993], [8.343, 9.328, 9.295], [0.063, 5.902, 9.583], [5.107, 8.864, 9.269], [5.453, 10.918, 4.828], [10.716, 2.479, 2.297], [9.237, 2.641, 10.47], [0.378, 8.641, 11.027], [6.799, 4.36, 6.443], [0.672, 8.936, 3.699]], "O": [[6.847, 2.318, 7.196], [2.069, 7.574, 4.299], [2.522, 4.634, 4.705], [3.852, 9.336, 5.108], [9.011, 0.93, 6.115], [0.539, 6.406, 7.706], [9.297, 9.756, 0.0], [6.746, 7.52, 2.901], [1.811, 7.183, 9.998], [4.982, 4.051, 5.72], [10.196, 7.929, 9.264], [3.252, 5.426, 7.088], [4.024, 8.432, 7.595], [8.775, 5.939, 3.382], [6.749, 1.416, 4.654], [10.923, 7.034, 3.522], [9.678, 4.609, 10.145], [3.944, 0.971, 3.63], [4.259, 0.602, 6.442], [4.055, 7.984, 2.745], [5.254, 2.146, 9.586], [10.706, 9.284, 1.934], [2.426, 5.869, 1.672], [3.947, 10.582, 8.743], [1.778, 1.755, 9.455], [2.144, 8.627, 1.018], [8.642, 3.784, 5.815], [6.944, 7.866, 9.301], [6.671, 4.904, 2.637], [7.843, 6.313, 0.345], [6.945, 5.91, 5.15], [5.637, 2.932, 1.069], [0.223, 2.61, 0.258], [10.907, 9.706, 5.284], [2.096, 10.288, 3.064], [9.819, 0.706, 1.844], [4.195, 3.982, 2.729], [9.549, 7.203, 5.791], [1.74, 1.856, 2.775], [11.026, 2.764, 6.681], [7.6, 1.494, 10.743], [4.605, 8.761, 0.178], [10.443, 2.363, 4.317], [4.396, 6.81, 9.563], [9.047, 3.323, 1.379], [5.6, 10.104, 2.68], [0.826, 10.33, 10.113], [6.668, 5.342, 8.082], [8.159, 9.674, 2.398], [5.06, 5.554, 0.635], [1.79, 0.605, 5.267], [10.753, 4.965, 4.992], [9.275, 9.638, 7.651], [2.762, 3.209, 0.424], [7.189, 3.899, 10.271], [6.794, 9.41, 4.708], [10.731, 6.67, 0.488], [6.548, 10.372, 9.185], [1.382, 4.428, 9.639], [3.836, 0.533, 0.856], [0.069, 4.471, 2.391], [1.017, 0.118, 7.664], [10.173, 1.259, 9.275], [6.645, 10.953, 6.664], [4.319, 6.566, 4.993], [1.589, 8.604, 7.135]], "Si": [[3.788, 5.102, 5.59], [3.692, 7.884, 4.31], [7.463, 1.235, 6.099], [6.841, 9.122, 3.147], [10.182, 3.496, 5.516], [1.57, 3.039, 10.42], [7.125, 6.121, 3.606], [9.895, 6.287, 4.55], [9.391, 10.231, 1.563], [2.353, 0.716, 3.791], [5.383, 4.455, 1.796], [0.644, 0.621, 9.205], [6.377, 2.547, 10.645]], "Zr": [[6.452, 5.882, 9.964], [2.634, 6.969, 8.035], [9.309, 5.388, 1.184], [1.494, 5.55, 3.315]]}}, "structure_relaxed_by_dft": {"cubic_cell_side_angstrom": 11.021, "positions_angstrom": {"Hf": [[10.919, 0.803, 6.123], [3.776, 9.834, 1.698], [5.464, 0.815, 8.125], [3.665, 2.238, 1.84], [10.623, 8.242, 7.121], [3.393, 7.011, 0.449], [2.956, 10.148, 6.987], [8.349, 9.321, 9.26], [0.056, 5.91, 9.575], [5.11, 8.863, 9.253], [5.442, 10.901, 4.821], [10.697, 2.482, 2.295], [9.211, 2.646, 10.459], [0.384, 8.634, 11.021], [6.807, 4.353, 6.445], [0.674, 8.91, 3.668]], "O": [[6.841, 2.32, 7.189], [2.078, 7.552, 4.261], [2.511, 4.6, 4.715], [3.86, 9.309, 5.073], [8.994, 0.937, 6.089], [0.55, 6.407, 7.697], [9.279, 9.748, 11.001], [6.76, 7.516, 2.909], [1.8, 7.203, 10.002], [4.992, 4.035, 5.717], [10.191, 7.934, 9.241], [3.269, 5.43, 7.082], [4.037, 8.428, 7.573], [8.766, 5.906, 3.391], [6.725, 1.424, 4.638], [10.904, 7.018, 3.514], [9.669, 4.613, 10.136], [3.928, 0.973, 3.64], [4.253, 0.591, 6.429], [4.065, 7.954, 2.697], [5.245, 2.146, 9.584], [10.688, 9.29, 1.927], [2.395, 5.871, 1.652], [3.938, 10.573, 8.738], [1.77, 1.779, 9.437], [2.128, 8.625, 1.051], [8.652, 3.794, 5.817], [6.944, 7.859, 9.299], [6.65, 4.904, 2.658], [7.821, 6.301, 0.363], [6.94, 5.919, 5.171], [5.628, 2.942, 1.081], [0.212, 2.625, 0.254], [10.923, 9.679, 5.264], [2.093, 10.279, 3.071], [9.808, 0.722, 1.797], [4.168, 4.0, 2.737], [9.548, 7.18, 5.797], [1.72, 1.849, 2.771], [0.004, 2.736, 6.686], [7.584, 1.478, 10.763], [4.577, 8.785, 0.162], [10.437, 2.354, 4.31], [4.387, 6.817, 9.558], [9.032, 3.324, 1.375], [5.58, 10.083, 2.703], [0.836, 10.342, 10.141], [6.709, 5.338, 8.09], [8.139, 9.684, 2.372], [5.048, 5.556, 0.641], [1.775, 0.607, 5.279], [10.766, 4.947, 4.989], [9.298, 9.661, 7.624], [2.756, 3.197, 0.443], [7.192, 3.881, 10.266], [6.819, 9.414, 4.713], [10.703, 6.682, 0.483], [6.556, 10.37, 9.163], [1.399, 4.456, 9.648], [3.871, 0.55, 0.862], [0.061, 4.471, 2.385], [1.02, 0.092, 7.679], [10.162, 1.255, 9.263], [6.629, 10.946, 6.655], [4.318, 6.532, 4.949], [1.603, 8.592, 7.12]], "Si": [[3.788, 5.079, 5.583], [3.701, 7.858, 4.271], [7.447, 1.237, 6.081], [6.846, 9.118, 3.152], [10.19, 3.476, 5.517], [1.567, 3.054, 10.418], [7.121, 6.116, 3.623], [9.89, 6.261, 4.553], [9.375, 10.234, 1.537], [2.334, 0.718, 3.8], [5.367, 4.461, 1.806], [0.648, 0.626, 9.212], [6.365, 2.538, 10.652]], "Zr": [[6.447, 5.888, 9.962], [2.643, 6.963, 8.041], [9.308, 5.384, 1.196], [1.501, 5.531, 3.314]]}}, "run_times": ["melt and quench on the learned potential PET-MAD-S 1.6 (with VASP's single points, to correct its pressure), 6 runs (99 to 102 atoms): 5,709 to 7,127 s each on 4 vCPUs (AMD EPYC).", "r²SCAN+rVV10 relaxation in VASP, 6 runs (99 to 102 atoms): 304 to 971 s each on 16 vCPUs (AMD EPYC).", "r²SCAN response to a field in VASP, 4 runs (99 to 102 atoms): 1,502 to 1,985 s each on 16 vCPUs (AMD EPYC).", "r²SCAN response to a field in VASP (again, by damped steps, as the Born charges had missed their sum rule) (99 atoms): 3,483 s on 16 vCPUs (AMD EPYC).", "r²SCAN+rVV10 force constants in VASP, 4 runs (99 to 102 atoms): 409 to 1,217 s each on 16 vCPUs (AMD EPYC).", "r²SCAN+rVV10 elastic constants in VASP, 6 runs (99 to 102 atoms): 888 to 1,549 s each on 16 vCPUs (AMD EPYC, Intel Xeon).", "HSE06 levels in VASP, 4 runs (99 to 102 atoms): 180 to 236 s each on 16 vCPUs (AMD EPYC).", "r²SCAN optical spectrum in VASP, 4 runs (99 to 102 atoms): 550 to 723 s each on 16 vCPUs (AMD EPYC, Intel Xeon)."]}